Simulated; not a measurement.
{"formula": "CrFe3", "space_group": "Fm-3m", "property": "relaxed structure and formation energy", "method": {"name": "r²SCAN", "program": "dft", "known_error": "On magnetic metals in our tests, it missed measured formation enthalpies by 0.08 eV per atom and volumes by 2% on average. Its competing phases and elements may have used any of our builds. Put on one zero, their energies agreed within 0.13 meV per atom in nine of ten, but about one magnetic run in fifty ended in another state."}, "notes": ["A learned potential took the relaxation's first steps, and DFT finished it. No distortion of lower symmetry was looked for, except any that an order of spins or orbitals brings, so the crystal may be unstable against one.", "The hull is built from a list of measured and predicted phases of these elements, in the same method. Most of those were relaxed by a learned potential and then loosely by DFT, which in a few left the potential's cell as it was.", "In our tests the cohesive energies of 22 transition metals missed by 0.4 eV per atom on average, and a compound carries its elements' errors in proportion.", "The states at the Fermi level are averaged over about 0.1 eV.", "A label such as Fe1 counts that element's sites, in the structure's order.", "The formation energy is relative to antiferromagnetic bcc Cr and ferromagnetic bcc Fe.", "The relaxed crystal is itself among the listed phases, one from the Materials Project.", "r²SCAN puts the magnetic metals Cr, Fe and Co too low in energy beside many of their compounds, so one that has been made can seem unstable, most of all where that element is among its competing phases. In our tests, the formation energies of CoSb, Co₂P, Zr₂Co, HfCo₂, FeGe, FeSi and Cr₃Si lay about 0.1 to 0.2 eV per atom above measured ones, but those of Pt's alloys with Cr or Fe (CrPt₃, FePt, FePt₃ and Fe₃Pt) lay about as far below.", "r²SCAN can give a metal moments that are too large, or that the real one lacks, and can choose the wrong order."], "structure": {"cell": {"a": 5.759}, "sites": [["Cr", "4a", 0, 0, 0], ["Fe", "4b", 0.5, 0.5, 0.5], ["Fe", "8c", 0.25, 0.25, 0.25]], "relaxed_in": "r²SCAN", "before_relaxation": {"source": "a calculated one from the Open Quantum Materials Database", "space_group": "Fm-3m", "cell": {"a": 5.634}, "sites": [["Cr", "4a", 0, 0, 0], ["Fe", "4b", 0.5, 0.5, 0.5], ["Fe", "8c", 0.25, 0.25, 0.25]]}}, "values": {"formation_energy_eV_per_atom": 0.14, "energy_above_hull_meV_per_atom": 140, "cohesive_energy_eV_per_atom": 4.23, "band_gap_eV": 0.0, "states_at_fermi_level_per_eV_per_atom": 0.76, "unenhanced_sommerfeld_coefficient_mJ_per_K2_per_mol_of_atoms": 1.79, "density_g_per_cm3": 7.63, "volume_Å3_per_atom": 11.94, "magnetic_order": "ferrimagnetic", "kind_of_order_is_decided_in_this_method": true, "net_moment_μB_per_formula_unit": 5.7, "dimensions_of_bonding": 3, "is_polar": false, "nearest_neighbours_Å": {"Cr–Fe": 2.49, "Fe–Fe": 2.49}, "neighbours": {"Cr": "14 Fe (8 at 2.49 and 6 at 2.88 Å)", "Fe1": "8 Fe at 2.49 Å and 6 Cr at 2.88 Å", "Fe2": "10 Fe (4 at 2.49 and 6 at 2.88 Å) and 4 Cr at 2.49 Å"}, "lowest_mixture_of_other_formulas": [{"formula": "Fe", "share_of_atoms": 0.75}, {"formula": "Cr", "share_of_atoms": 0.25}], "energy_above_that_mixture_meV_per_atom": 140}, "notes_on_the_results": {"notes": ["Another structure of this formula, one from Alexandria in space group Cmmm, lies 20 meV per atom below the crystal. That structure has a formation energy of 0.120 eV per atom and 11.5 Å³ per atom, and is listed with 4 atoms in its primitive cell. On its own mesh of k-points, that structure's gap is zero in r²SCAN."]}, "run_times": {"relaxation_and_ground_state": ["The learned potential PET-OMat, first guess at the structure, which DFT may not use (4 atoms): 10 s on 4 vCPUs (AMD EPYC).", "r²SCAN single point (4 atoms, 6×6×6 k-mesh, spin-polarised): 10 s on 4 vCPUs (Intel Xeon).", "r²SCAN relaxation (4 atoms, 1,024 k-points, spin-polarised, 8 steps): 26 s on 4 vCPUs (Intel Xeon).", "r²SCAN relaxation, 3 runs (spin-polarised): from 9 s (8 atoms, 392 k-points, 2 steps) to 18 s (8 atoms, 392 k-points, 13 steps) on 16 vCPUs (Intel Xeon), summing to 39 s.", "r²SCAN single point, 13 runs (light settings): from 5 s (4 atoms, 9×9×9 k-mesh) to 45 s (8 atoms, 432 k-points, spin-polarised) on 4 vCPUs (Intel Xeon), summing to 3.1 min.", "r²SCAN single point (8 atoms, 900 k-points, spin-polarised): 15 s on 16 vCPUs (Intel Xeon).", "r²SCAN single point with band energies (4 atoms, 16×16×16 k-mesh, bands at 145 k-points, spin-polarised): 27 s on 4 vCPUs (Intel Xeon).", "Together these used 32 vCPU-minutes."]}}